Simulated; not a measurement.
{"formula": "TiFePtGa", "space_group": "F-43m", "property": "magnetocrystalline anisotropy and orbital moments", "method": {"name": "r²SCAN with spin–orbit coupling, in the projected form, by second variation, summed by tetrahedra", "program": "dft", "known_error": "On 20 ferromagnetic metals in our tests, given their measured structures and orders, it had the measured easy direction for 16 and the anisotropy constant within a factor of two for 10, but another order can reverse its sign. r²SCAN has no unique form for spins that can tilt. On 60 random magnets with small cells, in the DFT code but with smearing, older PAW data and coarser k-meshes, the spin–orbit part in its multicollinear form, which we trust less, differed from the projected form's by a median of 21%, and had the other sign for 6. In the projected form, second variation came within 10% of self-consistent runs for 56 of the 58 of those that had both."}, "notes": ["With so heavy an element, second variation can be a third off a self-consistent result.", "The anisotropy is for 0 K, and includes the dipolar energy. We haven't tested the orbital moments against measurements.", "The remaining notes are on the crystal's structure and ground state.", "r²SCAN puts the magnetic metals Cr, Fe and Co too low in energy beside many of their compounds, so one that has been made can seem unstable, most of all where that element is among its competing phases.", "r²SCAN can give a metal moments that are too large, or that the real one lacks, and can choose the wrong order."], "caution": "The crystal's structure or ground state is in some doubt; see the notes after the results.", "values": {"anisotropy_constant_MJ_per_m3": -2.81, "anisotropy_energy_meV_per_magnetic_atom": -0.98, "easy_plane_at_right_angles_to": "c", "direction_is_clear_of_the_k_point_error": true, "orbital_moments_μB": {"spins along c": {"Fe": 0.025, "Pt": 0.027}, "spins along a": {"Fe": 0.028, "Pt": 0.008}}}, "structure": {"cell": {"a": 6.073}, "sites": [["Ti", "4a", 0, 0, 0], ["Fe", "4c", 0.25, 0.25, 0.25], ["Pt", "4d", 0.75, 0.75, 0.75], ["Ga", "4b", 0.5, 0.5, 0.5]], "relaxed_in": "r²SCAN", "starting_structure": "a calculated one from the Open Quantum Materials Database"}, "ground_state": {"method": "r²SCAN", "program": "dft", "energy_above_hull_meV_per_atom": 61, "magnetic_order": "antiferromagnetic"}, "notes_on_the_results": {"notes": ["In the calculated order, spins are opposed in 2/3 of the Fe–Fe pairs at 4.29 Å and in none at 6.07 Å. The real crystal's pattern can be another.", "Spin–orbit coupling is added to the collinear state by second variation. In r²SCAN the spin moments within atomic spheres are Fe ±2.18, Pt ±0.07 μB.", "The spins lie in the plane at right angles to c. Along c they cost 0.98 meV per magnetic atom more, so K = −2.81 MJ/m³, to within about 0.07 from the k-points and how they are summed. The order has less symmetry than the crystal, and this is for the domain whose spins are reversed by the shortest step along [011] and kept by that along [110].", "In meV per magnetic atom, the energy along a less that along c is made of −0.97 from spin–orbit coupling in second variation with smearing, +0.00 from removing the smearing and −0.01 from the dipolar fields between the atoms (without a sample's shape). Half the change in each element's spin–orbit energy is Ti +0.02, Fe +0.01, Pt −0.93, Ga +0.00. That splits what two elements cause together equally between them, and would add up to the first part if second order were exact.", "Orbital moments are means over a site's atoms, projected on orthogonalised (Löwdin) atomic orbitals, in second variation, and positive where parallel to the atom's spin.", "The dipolar part is summed over the spin density of the run without spin–orbit coupling. It leaves out each atom's field on itself, taking an atom to be all the points that lie nearest to it.", "In its projected form, r²SCAN sees the spin density only along the direction that is being tested, so a tilt of the spins away from that direction has no exchange field.", "The finest k-mesh has 3,456 points. The directions' energies are summed on it by tetrahedra, which have no smearing but converge more slowly with the k-mesh. The density, the spin and orbital moments and the elements' shares have a Gaussian smearing of 0.1 eV. The PAW data and the cutoff, of 627 eV, are the defaults of the DFT code.", "The remaining notes are on the crystal's structure and ground state.", "In its magnetic order, a distortion strains the crystal by up to 0.5%, which is averaged out in the structure that is given."]}, "run_times": {"this_property": ["r²SCAN single point (8 atoms, 432 k-points, spin-polarised): 41 s on 4 vCPUs (Intel Xeon).", "NumPy and SciPy, dipolar sum over the spin density: 4 s on 4 vCPUs (Intel Xeon).", "r²SCAN single point with force-theorem magnetic anisotropy, continued from the converged state (8 atoms, 432 k-points, 3,456-point k-mesh for the non-self-consistent bands, spin-polarised): 5.2 min on 4 vCPUs (Intel Xeon).", "Together these used 24 vCPU-minutes."]}}